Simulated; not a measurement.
{"formula": "Fr2LiCeBr6", "space_group": "Fm-3m", "property": "magnetic ground state among collinear orders", "method": {"name": "r²SCAN+U (U = 1 eV on Ce)", "program": "dft", "known_error": "On oxides and halides of Ce and uranium we have tested it on only two measured magnets, which are too few to give its error."}, "notes": ["The moments are spins alone, and a site's is that within a sphere whose radius is about 0.4 of its atom's shortest bond.", "The values with spin–orbit coupling rest on a further run, with no atom moved and the spins started along c. All the others leave it out. A small change in Ce's spin doesn't show that the coupling matters little.", "Nearly all the compounds of Fr from which the hull is built are copies of like elements' compounds, so a missing competing phase is likelier than usual.", "The electrons with a U may settle in several states, and this is the lowest that a search found in this cell. The moment on Ce is the spin alone, without the orbital moment, which opposes the spin and is usually larger.", "In our tests on UO₂, CeO₂ and CeF₃, the gap in r²SCAN+U was about 1 to 3 eV too narrow (against the measured gaps in Chen and Kaltsoyannis, J. Phys. Chem. C 126, 11426, 2022; Lukens et al., Chemical Science, 2023; and Itoh et al., Journal of Luminescence, 2009)."], "caution": "Some of these results are doubtful; see the notes after them.", "values": {"magnetic_order": "ferromagnetic", "kind_of_order_is_decided_in_this_method": false, "net_moment_μB_per_formula_unit": 1.0, "magnetisation_T": 0.032, "site_moments_μB": {"Ce": 1.0}, "with_spin_orbit": {"sizes_of_spin_moments_μB": {"Ce": 0.99}, "net_spin_moment_μB_per_formula_unit": 0.99}, "without_it_on_the_same_k_points": {"sizes_of_spin_moments_μB": {"Ce": 1.0}, "net_spin_moment_μB_per_formula_unit": 1.0}, "list_of_orders": [{"order": "spins opposed in 2/3 of the Ce–Ce pairs at 8.01 Å", "energy_meV_per_magnetic_atom": -0.1}, {"order": "spins opposed in half of the Ce–Ce pairs at 8.01 Å", "energy_meV_per_magnetic_atom": 0.0}, {"order": "parallel spins", "energy_meV_per_magnetic_atom": 0}, {"order": "no moments", "energy_meV_per_magnetic_atom": 983}]}, "structure": {"cell": {"a": 11.332}, "sites": [["Fr", "8c", 0.25, 0.25, 0.25], ["Li", "4a", 0, 0, 0], ["Ce", "4b", 0.5, 0.5, 0.5], ["Br", "24e", 0.244, 0, 0]], "relaxed_in": "r²SCAN+U (U = 1 eV on Ce)", "starting_structure": "a guess, made by putting other elements into another crystal's structure, with its cell estimated from like compounds, by learned potentials and a fit to DFT's volumes"}, "ground_state": {"method": "r²SCAN+U", "program": "dft", "energy_above_hull_meV_per_atom": 0}, "notes_on_the_results": {"notes": ["By their coarse meshes of k-points, the list's energies can be several meV off.", "The magnetic order is undecided, since the lowest states are too close to rank with confidence. One of them has opposed spins and no net moment, and the values are for another. The spins lie 8.0 Å or more apart and hardly couple, so they would be paramagnetic at all but the lowest temperatures.", "This is the lowest state found from four collinear starts. The list's distances and energies, per Ce, are from rougher runs with fewer k-points, on the structure relaxed from parallel spins. With the full k-points, and relaxed only where that promised a gain, the best other state lies within 0.1 meV per Ce of it. In the list, the state at +983 is a metal."]}}